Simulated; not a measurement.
{"formula": "C17H10AgF5N4O2", "space_group": "P-1", "property": "electric field gradients and quadrupole couplings", "method": {"name": "r²SCAN+rVV10", "program": "dft", "known_error": "In our tests on 74 crystals, 83 quadrupole couplings of various elements lay typically 10% from the measured ones, and within 25% four times in five, though small ones can be far off."}, "notes": ["The gradients are for atoms at rest. Vzz is the tensor's principal value of largest size. A coupling is the size of eQVzz/h, for the isotope's tabulated quadrupole moment Q (Stone, IAEA, INDC(NDS)-0833, 2021). A site's number counts its element's sites in the structure's order.", "Our tests had no ²H, and no ¹⁴N in a molecule. Where water or a CH₃, NH₃ or NH₄ group turns, a measured coupling is an average, and can be far smaller.", "The remaining notes are on the crystal's structure and ground state.", "r²SCAN+rVV10 puts Cu's and Ag's filled d levels too high, so such a compound's gap is typically 0.6 to 1.1 eV too narrow, and can close."], "structure": {"cell": {"a": 5.419, "b": 10.325, "c": 14.999, "alpha": 73.44, "beta": 87.53, "gamma": 83.77}, "sites": [["Ag", "2i", 0.1696, 0.0417, 0.3881], ["C", "2i", 0.0252, 0.3615, 0.0094], ["C", "2i", 0.0862, 0.3774, 0.5635], ["C", "2i", 0.1164, 0.5436, 0.4143], ["C", "2i", 0.1485, 0.586, 0.9347], ["C", "2i", 0.1706, 0.446, 0.9452], ["C", "2i", 0.1985, 0.6913, 0.6297], ["C", "2i", 0.2061, 0.4204, 0.4769], ["C", "2i", 0.2249, 0.811, 0.8236], ["C", "2i", 0.2452, 0.7846, 0.1863], ["C", "2i", 0.2658, 0.8386, 0.2726], ["C", "2i", 0.3011, 0.6755, 0.8659], ["C", "2i", 0.3329, 0.884, 0.0961], ["C", "2i", 0.3813, 0.8855, 0.7575], ["C", "2i", 0.4024, 0.6062, 0.6146], ["C", "2i", 0.4236, 0.3395, 0.4525], ["C", "2i", 0.4633, 0.3718, 0.1621], ["C", "2i", 0.4715, 0.2004, 0.498], ["O", "2i", 0.08, 0.9152, 0.2852], ["O", "2i", 0.4632, 0.8029, 0.3149], ["N", "2i", 0.1585, 0.8212, 0.5805], ["N", "2i", 0.3246, 0.8751, 0.516], ["N", "2i", 0.3231, 0.298, 0.2274], ["N", "2i", 0.4028, 0.1686, 0.2685], ["H", "2i", 0.044, 0.2542, 0.0147], ["H", "2i", 0.0468, 0.8599, 0.8379], ["H", "2i", 0.0566, 0.6565, 0.6818], ["H", "2i", 0.157, 0.2856, 0.6151], ["H", "2i", 0.2029, 0.5757, 0.3463], ["H", "2i", 0.298, 0.4028, 0.9012], ["H", "2i", 0.3311, 0.9921, 0.7233], ["H", "2i", 0.3444, 0.1475, 0.5498], ["H", "2i", 0.3818, 0.4746, 0.1303], ["H", "2i", 0.4188, 0.4997, 0.6534], ["F", "2i", 0.0109, 0.7606, 0.173], ["F", "2i", 0.1768, 0.9978, 0.0734], ["F", "2i", 0.3426, 0.8285, 0.0251], ["F", "2i", 0.3918, 0.665, 0.1962], ["F", "2i", 0.4409, 0.0831, 0.8937]], "relaxed_in": "r²SCAN+rVV10", "starting_structure": "a measured one from the Crystallography Open Database"}, "values": {"sites": {"Ag": {"Vzz_1e21_V_per_m2": 9.02, "asymmetry": 0.35}, "C1": {"Vzz_1e21_V_per_m2": 3.05, "asymmetry": 0.12}, "C2": {"Vzz_1e21_V_per_m2": 3.38, "asymmetry": 0.21}, "C3": {"Vzz_1e21_V_per_m2": 3.05, "asymmetry": 0.15}, "C4": {"Vzz_1e21_V_per_m2": 2.58, "asymmetry": 0.49}, "C5": {"Vzz_1e21_V_per_m2": 3.05, "asymmetry": 0.12}, "C6": {"Vzz_1e21_V_per_m2": 3.15, "asymmetry": 0.74}, "C7": {"Vzz_1e21_V_per_m2": 2.58, "asymmetry": 0.54}, "C8": {"Vzz_1e21_V_per_m2": 3.68, "asymmetry": 0.04}, "C9": {"Vzz_1e21_V_per_m2": -5.17, "asymmetry": 0.68}, "C10": {"Vzz_1e21_V_per_m2": 2.87, "asymmetry": 0.36}, "C11": {"Vzz_1e21_V_per_m2": 3.45, "asymmetry": 0.27}, "C12": {"Vzz_1e21_V_per_m2": -4.0, "asymmetry": 0.03}, "C13": {"Vzz_1e21_V_per_m2": 3.61, "asymmetry": 0.68}, "C14": {"Vzz_1e21_V_per_m2": 3.53, "asymmetry": 0.01}, "C15": {"Vzz_1e21_V_per_m2": 3.4, "asymmetry": 0.2}, "C16": {"Vzz_1e21_V_per_m2": 2.97, "asymmetry": 0.49}, "C17": {"Vzz_1e21_V_per_m2": 3.33, "asymmetry": 0.6}, "O1": {"Vzz_1e21_V_per_m2": -11.5, "asymmetry": 0.61, "isotope": "17O", "quadrupole_coupling_size_MHz": 7.1, "highest_NQR_line_MHz": 2.01}, "O2": {"Vzz_1e21_V_per_m2": -13.5, "asymmetry": 0.26, "isotope": "17O", "quadrupole_coupling_size_MHz": 8.37, "highest_NQR_line_MHz": 2.48}, "N1": {"Vzz_1e21_V_per_m2": -8.54, "asymmetry": 0.24, "Vzz_axis": "at 46° to its shortest bond (to C)", "isotope": "14N", "quadrupole_coupling_size_MHz": 4.22, "highest_NQR_line_MHz": 3.42}, "N2": {"Vzz_1e21_V_per_m2": -9.24, "asymmetry": 0.16, "Vzz_axis": "at 47° to its shortest bond (to C)", "isotope": "14N", "quadrupole_coupling_size_MHz": 4.57, "highest_NQR_line_MHz": 3.61}, "N3": {"Vzz_1e21_V_per_m2": -11.1, "asymmetry": 0.01, "Vzz_axis": "at 48° to its shortest bond (to C)", "isotope": "14N", "quadrupole_coupling_size_MHz": 5.47, "highest_NQR_line_MHz": 4.12}, "N4": {"Vzz_1e21_V_per_m2": -8.94, "asymmetry": 0.12, "Vzz_axis": "at 48° to its shortest bond (to C)", "isotope": "14N", "quadrupole_coupling_size_MHz": 4.42, "highest_NQR_line_MHz": 3.45}, "H1": {"Vzz_1e21_V_per_m2": 2.88, "asymmetry": 0.07, "isotope": "2H", "quadrupole_coupling_size_MHz": 0.199, "highest_NQR_line_MHz": 0.152}, "H2": {"Vzz_1e21_V_per_m2": 2.85, "asymmetry": 0.03, "isotope": "2H", "quadrupole_coupling_size_MHz": 0.197, "highest_NQR_line_MHz": 0.149}, "H3": {"Vzz_1e21_V_per_m2": 2.65, "asymmetry": 0.07, "isotope": "2H", "quadrupole_coupling_size_MHz": 0.183, "highest_NQR_line_MHz": 0.14}, "H4": {"Vzz_1e21_V_per_m2": 2.75, "asymmetry": 0.09, "isotope": "2H", "quadrupole_coupling_size_MHz": 0.19, "highest_NQR_line_MHz": 0.147}, "H5": {"Vzz_1e21_V_per_m2": 2.89, "asymmetry": 0.08, "isotope": "2H", "quadrupole_coupling_size_MHz": 0.2, "highest_NQR_line_MHz": 0.154}, "H6": {"Vzz_1e21_V_per_m2": 2.85, "asymmetry": 0.07, "isotope": "2H", "quadrupole_coupling_size_MHz": 0.197, "highest_NQR_line_MHz": 0.151}, "H7": {"Vzz_1e21_V_per_m2": 2.69, "asymmetry": 0.05, "isotope": "2H", "quadrupole_coupling_size_MHz": 0.186, "highest_NQR_line_MHz": 0.142}, "H8": {"Vzz_1e21_V_per_m2": 2.82, "asymmetry": 0.09, "isotope": "2H", "quadrupole_coupling_size_MHz": 0.195, "highest_NQR_line_MHz": 0.151}, "H9": {"Vzz_1e21_V_per_m2": 2.79, "asymmetry": 0.07, "isotope": "2H", "quadrupole_coupling_size_MHz": 0.193, "highest_NQR_line_MHz": 0.148}, "H10": {"Vzz_1e21_V_per_m2": 2.78, "asymmetry": 0.06, "isotope": "2H", "quadrupole_coupling_size_MHz": 0.192, "highest_NQR_line_MHz": 0.147}, "F1": {"Vzz_1e21_V_per_m2": 28.3, "asymmetry": 0.09}, "F2": {"Vzz_1e21_V_per_m2": 27.6, "asymmetry": 0.03}, "F3": {"Vzz_1e21_V_per_m2": 27.3, "asymmetry": 0.02}, "F4": {"Vzz_1e21_V_per_m2": 27.8, "asymmetry": 0.09}, "F5": {"Vzz_1e21_V_per_m2": 27.5, "asymmetry": 0.04}}}, "ground_state": {"method": "r²SCAN+rVV10", "program": "dft", "energy_above_hull_meV_per_atom": 345, "magnetic_order": "none"}, "notes_on_the_results": {"notes": ["By Löwdin's projections, N2's p orbital along the axis of Vzz holds 1.56 electrons, and the two across it 1.11 each on average; N3's p orbital along the axis of Vzz holds 1.59 electrons, and the two across it 1.07 each on average; N4's p orbital along the axis of Vzz holds 1.56 electrons, and the two across it 1.11 each on average. These counts move charge from anions to cations, so they compare only between sites with like neighbours, and to about 0.03 electron. In our tests such counts followed large changes of a gradient, but not always those of about 10%.", "The remaining notes are on the crystal's structure and ground state.", "Its volume ends 7% smaller than in the measured structure from which it began. The calculation leaves out thermal and zero-point expansion."]}, "run_times": {"this_property": ["r²SCAN+rVV10 single point with electric field gradients (78 atoms, 60 k-points): 47 s on 16 vCPUs (AMD EPYC).", "r²SCAN+rVV10 single point (78 atoms, 60 k-points): 87 s on 16 vCPUs (AMD EPYC).", "Together these used 36 vCPU-minutes."]}}